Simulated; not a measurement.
{"formula": "CaNi2O4", "space_group": "Pbcm", "property": "dielectric response", "method": {"name": "PBEsol+U (U = 6.2 eV on Ni) perturbation theory, at 0 K", "program": "dft", "known_error": "In our tests of PBEsol on magnetic insulators, nearly all with a U, the electronic permittivity was typically 17% above the measured one (17 crystals, whose mean errors ran from 5 to 40%), and the static one typically 15% off, mostly too high, and at worst by about 43% (19, many measured at room temperature)."}, "notes": ["The remaining notes are on the crystal's structure and ground state.", "In our tests on oxides, the gap in r²SCAN with a U missed measured ones by 0.5 eV on average, and was about as often too wide as too narrow.", "r²SCAN+U can choose the wrong magnetic order, or give one to a crystal that really has none."], "caution": "The crystal's structure or ground state is in some doubt; see the notes after the results.", "values": {"static_permittivity": null, "electronic_permittivity": null, "ionic_permittivity": null, "refractive_index": null, "principal_refractive_indices": null, "birefringence": null, "reflectance_below_the_gap": null, "electronic_polarisability_Å3_per_formula_unit": null, "static_permittivity_tensor": null, "electronic_permittivity_tensor": null, "born_charges_e": null, "infrared_active_frequencies_cm-1": null, "permittivity_that_each_adds": null, "other_optical_frequencies_cm-1": null, "highest_polar_longitudinal_frequency_cm-1": null}, "structure": {"cell": {"a": 3.079, "b": 9.678, "c": 9.485}, "sites": [["Ca", "4d", 0.2094, 0.1465, 0.25], ["Ni", "8e", 0.269, 0.6091, 0.5691], ["O", "4c", 0.1241, 0.25, 0], ["O", "4d", 0.2899, 0.8139, 0.25], ["O", "8e", 0.2793, 0.5205, 0.1063]], "relaxed_in": "r²SCAN+U (U = 2.4 eV on Ni)", "starting_structure": "a calculated one from the Materials Project"}, "ground_state": {"method": "r²SCAN+U", "program": "dft", "energy_above_hull_meV_per_atom": 29, "magnetic_order": "ferromagnetic"}, "notes_on_the_results": {"notes": ["No permittivity is given. In r²SCAN+U the gap is under 0.3 eV, so the crystal was relaxed again in PBEsol+U, with a U of 6.2 eV on Ni. These results are for that crystal, and the structure that is given is the one from which it began. The new cell is 0.2% larger. In PBEsol+U the crystal has no gap, so it screens a steady field completely.", "The remaining notes are on the crystal's structure and ground state.", "Another structure of this formula, one from the Materials Project in space group Pnma, lies 19 meV per atom below the crystal."]}, "run_times": {"this_property": ["PBEsol+U single point, 2 runs (28 atoms, 32 k-points, spin-polarised): 33 to 36 s each on 4 vCPUs (Intel Xeon).", "PBEsol+U single point (28 atoms, 312 k-points, spin-polarised): 30 s on 16 vCPUs (Intel Xeon).", "PBEsol+U search for the lowest filling of the orbitals (28 atoms, 12 k-points, spin-polarised, light settings): 83 s on 4 vCPUs (Intel Xeon).", "PBEsol+U relaxation (28 atoms, 144 k-points, spin-polarised, 6 steps): 46 s on 16 vCPUs (Intel Xeon).", "PBEsol+U single point with band energies, 3 runs (28 atoms, 312 k-points, spin-polarised): from 33 s (bands at 19 k-points) to 67 s (bands at 165 k-points) on 16 vCPUs (Intel Xeon), summing to 2.3 min.", "Together these used 67 vCPU-minutes."]}}